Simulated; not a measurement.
{"material": "amorphous Al₄₈La₃₄Hf₁₈ oxynitride with 48% N", "family": "amorphous high-κ oxides", "design": {"base": "Al", "second": "Hf", "second_percent": 18, "third": "La", "third_percent": 34, "fourth": null, "fourth_percent": 0, "nitrogen": 48}, "nominal_atomic_percent": {"Al": 21.03, "Hf": 7.89, "La": 14.9, "N": 26.97, "O": 29.22}, "method": "One cell of this glass, which learned potentials quenched from the melt and DFT then relaxed. One cell's values scatter about the glass's. Springs kept the hot anions from pairing. So fast a quench leaves more disorder than a real glass has, and the composition may really crystallise or unmix. VASP then calculated the cells in r²SCAN+rVV10 at one k-point, without spin. A cell counts as relaxed if no force is over 0.15 eV/Å. A learned potential proposes how the ions follow a strain or a field, and directions in which it slides are pinned. That can leave one cell's modulus a fifth too high. The moduli are Voigt's averages, an upper bound. Neighbours are counted within 1.32 times the cation's usual distance to its three nearest anions, and their means are over the cations. The mean bond length averages each kind of bond's median. The formation energy is from the elements' crystals and molecules, whose runs had their own cutoff and k-meshes, with no correction. The electrons' responses are plain r²SCAN's. The spectrum is of independent electrons on a finer mesh, with the empty bands raised by HSE06's shift. Tauc's line is fitted where α is 30,000 to 200,000 per cm, and no gap is given where it ends well below the cells' lowest transitions. The index is at 633 nm, from ε∞ in a finite field, with that spectrum's dispersion.", "check_against_measurements": {"summary": "Against measurements on dense films and bulk glasses of oxides and oxynitrides, this method's mean error, and its root-mean-square error in a change, were: density 1% low and 5% (45 cases); Young's modulus 18% low and 21% (29 cases); index 1% high and 3% (34 cases); dielectric constant κ 3% low and 37% (76 cases); Tauc gap 13% low and 23% (31 cases, and 1 with no value). Over amorphous materials of all sorts, they were 1% high and 2% for 50 bond lengths, and 1% high and 13% for 53 coordination numbers. No formation energy or thermal conductivity was compared.", "properties": {"density": {"bar": "met", "least_change_taken_as_resolved": "12%"}, "Young's modulus": {"bar": "missed, with an error in a change of 21% (23% among films), against a bar of 11% and 64% for predicting no change", "least_change_taken_as_resolved": "26%"}, "refractive index": {"bar": "missed, with an error in a change of 4.1% among films, against a bar of 3.5% and 19% for predicting no change", "least_change_taken_as_resolved": "7%"}, "dielectric constant κ": {"bar": "missed, with an error in a change of 37% (45% among films), against a bar of 15% and 90% for predicting no change", "least_change_taken_as_resolved": "57%"}, "Tauc gap": {"bar": "missed, with an error in a change of 23%, against a bar of 9% and 39% for predicting no change", "least_change_taken_as_resolved": "26%"}, "mean bond length": {"bar": "missed, with an error in a change of 2.7% among films, against a bar of 2% and 22% for predicting no change", "least_change_taken_as_resolved": "4%"}, "mean coordination number": {"bar": "missed, with an error in a change of 13% (15% among films), against a bar of 10% and 69% for predicting no change", "least_change_taken_as_resolved": "17%"}}}, "known_limit": "In the comparison with measurements, five of nine films with much La or Zr had a calculated κ of 1.6 to 1.8 times the measured one, though two of LaLuO₃ had a third too little. So a rise in κ that comes from adding either may not be real.", "atoms_in_the_cell": {"Al": 20, "Hf": 8, "La": 14, "N": 26, "O": 28}, "density_g_per_cm3": 5.689, "youngs_modulus_gpa": 109.77, "mean_coordination": 5.0, "mean_bond_length_angstrom": 2.175, "formation_energy_ev_per_atom": -2.482, "static_dielectric_constant": 17.132, "refractive_index": 2.175, "tauc_gap_ev": 3.587, "bulk_modulus_gpa": 95.605, "shear_modulus_gpa": 41.941, "electronic_dielectric_constant": 4.501, "hse06_gap_between_levels_at_gamma_ev": 3.11, "failures": [], "structure_from_the_learned_potential": {"cubic_cell_side_angstrom": 11.153, "positions_angstrom": {"Al": [[9.562, 8.842, 10.39], [1.066, 10.09, 9.382], [3.833, 0.414, 9.275], [0.599, 6.894, 10.587], [4.686, 7.955, 0.729], [4.886, 2.812, 1.243], [2.036, 6.746, 4.55], [4.409, 11.074, 1.325], [2.597, 4.108, 4.43], [8.681, 6.65, 1.512], [1.981, 2.706, 7.532], [2.297, 1.92, 10.627], [9.049, 4.823, 10.179], [7.261, 4.42, 6.134], [0.167, 6.435, 2.903], [4.776, 3.187, 6.428], [3.594, 7.273, 9.698], [6.681, 0.637, 3.151], [0.151, 0.215, 6.518], [0.912, 4.653, 9.446]], "Hf": [[2.46, 8.944, 7.093], [5.335, 5.941, 3.414], [7.398, 0.908, 5.943], [7.087, 8.842, 2.206], [9.023, 9.731, 7.331], [9.33, 10.895, 1.239], [6.357, 5.245, 0.34], [8.294, 6.668, 4.795]], "La": [[3.615, 0.762, 4.421], [0.548, 1.682, 2.866], [6.534, 6.693, 8.315], [5.652, 9.089, 5.89], [2.677, 5.095, 1.342], [3.102, 5.604, 7.193], [10.558, 9.421, 4.265], [10.601, 6.835, 7.477], [1.716, 9.072, 1.528], [8.445, 3.58, 2.818], [10.323, 1.549, 9.785], [10.213, 3.306, 6.291], [6.661, 2.762, 8.901], [6.72, 9.942, 9.843]], "N": [[10.552, 5.754, 9.735], [3.034, 3.11, 6.037], [8.959, 10.693, 10.306], [3.706, 5.714, 4.698], [7.078, 10.297, 7.274], [7.998, 10.585, 2.689], [5.57, 9.557, 1.063], [1.273, 5.188, 3.687], [1.021, 4.297, 7.667], [2.185, 6.029, 9.899], [1.045, 7.982, 3.552], [5.703, 4.525, 7.232], [0.345, 9.82, 7.593], [1.626, 7.225, 6.332], [0.271, 8.699, 10.357], [4.096, 7.779, 7.929], [8.803, 5.468, 6.472], [5.304, 6.815, 10.481], [8.703, 8.428, 0.864], [6.961, 5.008, 4.411], [5.33, 1.29, 2.15], [9.495, 6.503, 3.172], [9.45, 0.362, 6.303], [5.105, 4.532, 1.948], [8.47, 4.998, 0.764], [9.062, 8.324, 5.896]], "O": [[0.663, 6.563, 1.179], [3.247, 8.475, 10.957], [3.483, 9.886, 5.733], [7.352, 5.149, 9.564], [8.652, 8.263, 8.923], [5.934, 3.262, 10.989], [1.088, 0.442, 10.403], [6.795, 6.753, 1.802], [7.54, 1.832, 4.107], [3.572, 0.505, 11.015], [10.284, 2.969, 4.033], [9.742, 1.691, 1.254], [3.209, 2.932, 0.622], [0.863, 0.253, 4.876], [5.522, 1.659, 6.53], [2.769, 10.269, 8.722], [3.002, 1.987, 8.882], [5.56, 0.583, 9.241], [2.597, 2.678, 3.382], [0.591, 1.629, 7.44], [11.035, 10.518, 2.184], [5.975, 10.968, 4.606], [0.956, 3.161, 10.445], [6.589, 7.847, 4.081], [8.986, 3.241, 9.357], [3.058, 10.761, 2.457], [3.995, 7.132, 2.123], [7.9, 2.801, 6.644]]}}, "structure_relaxed_by_dft": {"cubic_cell_side_angstrom": 11.131, "positions_angstrom": {"Al": [[9.553, 8.853, 10.364], [1.02, 10.139, 9.321], [3.813, 0.427, 9.229], [0.607, 6.935, 10.528], [4.685, 7.932, 0.698], [4.93, 2.801, 1.233], [2.074, 6.703, 4.465], [4.42, 11.042, 1.294], [2.589, 4.068, 4.386], [8.725, 6.61, 1.489], [1.941, 2.701, 7.528], [2.317, 1.932, 10.608], [9.035, 4.842, 10.081], [7.178, 4.429, 6.122], [0.189, 6.388, 2.839], [4.706, 3.167, 6.402], [3.6, 7.278, 9.648], [6.686, 0.593, 3.115], [0.111, 0.262, 6.582], [0.912, 4.684, 9.434]], "Hf": [[2.436, 8.936, 7.057], [5.319, 5.928, 3.399], [7.34, 0.897, 5.902], [7.068, 8.774, 2.209], [8.983, 9.733, 7.308], [9.369, 10.733, 1.332], [6.378, 5.231, 0.325], [8.274, 6.664, 4.776]], "La": [[3.628, 0.743, 4.43], [0.475, 1.698, 3.062], [6.526, 6.681, 8.267], [5.63, 9.043, 5.868], [2.672, 5.061, 1.277], [3.047, 5.596, 7.156], [10.766, 9.321, 4.423], [10.562, 6.816, 7.449], [1.747, 9.071, 1.504], [8.422, 3.605, 2.886], [10.249, 1.694, 10.134], [10.079, 3.251, 6.535], [6.623, 2.764, 8.856], [6.722, 9.973, 9.845]], "N": [[10.531, 5.792, 9.686], [2.965, 3.112, 6.016], [8.961, 10.703, 10.343], [3.7, 5.671, 4.673], [7.029, 10.266, 7.257], [7.984, 10.496, 2.707], [5.588, 9.522, 1.043], [1.328, 5.145, 3.555], [1.0, 4.303, 7.668], [2.173, 6.07, 9.823], [1.104, 7.915, 3.457], [5.619, 4.512, 7.218], [0.302, 9.786, 7.541], [1.579, 7.254, 6.228], [0.281, 8.737, 10.318], [4.075, 7.789, 7.877], [8.671, 5.511, 6.531], [5.283, 6.776, 10.445], [8.747, 8.413, 0.883], [6.938, 4.989, 4.394], [5.376, 1.261, 2.088], [9.501, 6.44, 3.174], [9.397, 0.418, 6.325], [5.127, 4.516, 1.931], [8.508, 4.955, 0.716], [9.019, 8.315, 5.863]], "O": [[0.641, 6.547, 1.118], [3.269, 8.481, 10.901], [3.457, 9.817, 5.67], [7.333, 5.138, 9.526], [8.645, 8.283, 8.902], [5.995, 3.237, 10.968], [1.07, 0.502, 10.353], [6.842, 6.704, 1.772], [7.525, 1.791, 4.069], [3.551, 0.48, 10.972], [10.208, 3.01, 4.211], [9.724, 1.614, 1.385], [3.274, 2.926, 0.587], [0.92, 0.295, 4.984], [5.408, 1.617, 6.405], [2.73, 10.287, 8.656], [3.005, 2.015, 8.857], [5.541, 0.613, 9.188], [2.595, 2.629, 3.354], [0.553, 1.634, 7.543], [11.065, 10.459, 2.33], [5.968, 10.895, 4.561], [1.01, 3.243, 10.504], [6.554, 7.776, 4.061], [9.036, 3.29, 9.143], [3.116, 10.692, 2.458], [4.015, 7.133, 2.113], [7.76, 2.794, 6.604]]}}, "run_times": ["melt and quench on the learned potential PET-MAD-S 1.6 (with VASP's single points, to correct its pressure), 6 runs (96 to 98 atoms): 6,146 to 6,464 s each on 4 vCPUs (AMD EPYC).", "r²SCAN+rVV10 relaxation in VASP, 6 runs (96 to 98 atoms): 490 to 7,045 s each on 16 vCPUs (AMD EPYC, Intel Xeon).", "r²SCAN response to a field in VASP, 4 runs (96 to 98 atoms): 1,227 to 2,451 s each on 16 vCPUs (AMD EPYC, Intel Xeon).", "r²SCAN+rVV10 force constants in VASP, 4 runs (96 to 98 atoms): 745 to 885 s each on 16 vCPUs (AMD EPYC, Intel Xeon).", "r²SCAN+rVV10 elastic constants in VASP, 6 runs (96 to 98 atoms): 841 to 1,847 s each on 16 vCPUs (AMD EPYC, Intel Xeon).", "HSE06 levels in VASP, 4 runs (96 to 98 atoms): 215 to 323 s each on 16 vCPUs (AMD EPYC, Intel Xeon).", "r²SCAN optical spectrum in VASP, 4 runs (96 to 98 atoms): 524 to 1,201 s each on 16 vCPUs (AMD EPYC, Intel Xeon)."]}